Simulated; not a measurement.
{"formula": "PbPaNS2", "space_group": "P4/nmm", "property": "spin–orbit splittings at the band edges", "method": {"name": "r²SCAN with spin–orbit coupling", "program": "dft", "known_error": "In our tests on 11 semiconductors with no atom heavier than tellurium, r²SCAN's split-off energies were typically 5% under the measured ones (in Carrier and Wei, arXiv:cond-mat/0403409), while its gaps are usually too narrow, and its spin splittings have had only one test against measurement (Sakano et al., arXiv:1205.3005)."}, "notes": ["The bands, and so the gap, were made self-consistent with spin–orbit coupling, with no atom moved.", "The crystal has an inversion, which with time reversal keeps every level twofold, so no band's spins are split.", "Coordinates of k are in the reciprocal axes of the conventional cell.", "The remaining notes are on the crystal's structure and ground state.", "Few compounds of Pa have been made, so a missing competing phase is likelier than usual."], "caution": "The crystal's structure or ground state is in some doubt; see the notes after the results.", "values": {"r²SCAN_gap_without_the_coupling_eV": 0.73, "r²SCAN_gap_with_the_coupling_eV": 0.7, "valence_top_at": "near k = (0.1, 0, 0)", "conduction_bottom_at": "Γ", "valence_spin_splitting_meV": 0, "valence_spin_splitting_coefficient_α_eV_Å": 0, "conduction_spin_splitting_meV": 0, "conduction_spin_splitting_coefficient_α_eV_Å": 0}, "structure": {"origin_choice": 2, "cell": {"a": 3.901, "c": 13.028}, "sites": [["Pb", "2c", 0.25, 0.25, 0.3854], ["Pa", "2c", 0.25, 0.25, 0.9067], ["N", "2a", 0.75, 0.25, 0], ["S", "2c", 0.25, 0.25, 0.1807], ["S", "2c", 0.25, 0.25, 0.6771]], "relaxed_in": "r²SCAN+rVV10", "starting_structure": "a calculated one from the Alexandria database"}, "ground_state": {"method": "r²SCAN+rVV10", "program": "dft", "energy_above_hull_meV_per_atom": 70, "magnetic_order": "none"}, "notes_on_the_results": {"notes": ["Without the coupling, neither edge is a threefold level that lies clear of the other bands, so no split-off energy is given.", "The remaining notes are on the crystal's structure and ground state.", "Spin–orbit coupling narrows the gap in r²SCAN+rVV10 little, if at all. In our tests on such compounds of Pb, Bi or Po, that gap was typically 20 to 30% narrower than HSE06's, which may itself be too wide."]}, "run_times": {"this_property": ["r²SCAN single point, 2 runs (10 atoms): 10 s (50 k-points) and 10 s (196 k-points) on 4 vCPUs (Intel Xeon).", "r²SCAN single point with band energies, 2 runs (10 atoms, 128 k-points): 13 s (bands at 10 k-points) and 20 s (bands at 86 k-points) on 4 vCPUs (Intel Xeon).", "r²SCAN+SOC single point with band energies (10 atoms, 72 k-points, with a search for the band edges over many further k-points): 8 s on 16 vCPUs (Intel Xeon).", "Together these used 5.7 vCPU-minutes."]}}